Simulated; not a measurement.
{"formula": "C16H24CoN6O12", "space_group": "P-1", "property": "refractive index and optical absorption", "method": {"name": "r²SCAN+rVV10 by independent particles, moved to HSE06's gap, without excitons, local fields, phonons or spin–orbit coupling", "program": "dft", "known_error": "We have no test on magnets, and in our tests on 54 other crystals with direct gaps over 1.2 eV, it missed the refractive index measured below the gap by 3% on average."}, "notes": ["In a magnet one shift for all transitions is crude, and those within an ion's own shell, which colour many such crystals, are missing.", "The onsets share the error of HSE06's gap. In our tests on 44 magnetic insulators of 3d metals, HSE06 missed the measured gap, mostly an edge of absorption, by 0.7 eV on average, and was usually too wide.", "Coordinates of k are in the reciprocal axes of the conventional cell.", "The remaining notes are on the crystal's structure and ground state.", "Without a U, the gap in r²SCAN+rVV10 of a compound with moments on an open d shell can be several times too narrow.", "r²SCAN+rVV10 can choose the wrong magnetic order, or give one to a crystal that really has none."], "caution": "Some of these results are doubtful; see the notes after them.", "structure": {"cell": {"a": 6.742, "b": 8.709, "c": 9.162, "alpha": 86.03, "beta": 76.21, "gamma": 90.68}, "sites": [["N", "2i", 0.1722, 0.0039, 0.1589], ["N", "2i", 0.3233, 0.4585, 0.2161], ["N", "2i", 0.3673, 1, 0.3197], ["H", "2i", 0.019, 0.5228, 0.2692], ["H", "2i", 0.0997, 0.7479, 0.5442], ["H", "2i", 0.103, 0.4408, 0.0921], ["H", "2i", 0.1769, 0.6327, 0.1153], ["H", "2i", 0.2079, 0.1946, 0.7794], ["H", "2i", 0.2449, 0.2497, 0.9349], ["H", "2i", 0.2535, 0.504, 0.4435], ["H", "2i", 0.4032, 0.6499, 0.3194], ["H", "2i", 0.4434, 0.874, 0.1203], ["H", "2i", 0.4169, 0.6661, 0.8218], ["H", "2i", 0.4844, 0.9687, 0.3689], ["H", "2i", 0.484, 0.5261, 0.6384], ["Co", "1a", 0, 0, 0], ["C", "2i", 0.0877, 0.0928, 0.2735], ["C", "2i", 0.1062, 0.8367, 0.7315], ["C", "2i", 0.1449, 0.5166, 0.1702], ["C", "2i", 0.183, 0.1688, 0.5175], ["C", "2i", 0.2088, 0.0916, 0.3761], ["C", "2i", 0.3409, 0.9494, 0.1895], ["C", "2i", 0.3771, 0.5255, 0.3424], ["C", "2i", 0.4494, 0.3632, 0.1343], ["O", "2i", 0.03, 0.254, 0.5515], ["O", "2i", 0.1477, 0.1981, 0.8882], ["O", "2i", 0.181, 0.8595, 0.8398], ["O", "2i", 0.195, 0.7543, 0.6232], ["O", "2i", 0.3104, 0.1458, 0.5958], ["O", "2i", 0.4242, 0.3074, 0.0188]], "relaxed_in": "r²SCAN+rVV10", "starting_structure": "a measured one from the Crystallography Open Database"}, "values": {"refractive_index_at_long_wavelengths": 1.64, "electronic_permittivity": 2.7, "refractive_index_at_589_nm": 1.67, "refractive_index_at_589_nm_by_polarisation": {"at 42° from b": 1.46, "at 34° from a": 1.73, "at 21° from c": 1.8}, "birefringence_at_long_wavelengths": 0.315, "birefringence_at_589_nm": 0.34, "abbe_number": 38, "onset_of_direct_absorption_at_1_per_μm_eV": 3.91, "onset_above_band_gap_eV": 0.09, "onset_of_direct_absorption_at_10_per_μm_eV": 5.46, "direct_absorption_at_589_nm_per_μm": 0, "efficiency_of_an_ideal_solar_cell_0.5_μm_thick_by_direct_absorption_percent": 0.1}, "ground_state": {"method": "r²SCAN+rVV10", "program": "dft", "energy_above_hull_meV_per_atom": 147, "magnetic_order": "ferromagnetic", "kind_of_order_is_decided_in_this_method": false}, "notes_on_the_results": {"notes": ["Every transition is moved up by 1.88 eV, which makes the least direct gap 3.89 eV, as in HSE06. The band gap in HSE06 is 3.82 eV, and without a phonon or the flip of a spin nothing is absorbed between the two.", "The transition across r²SCAN+rVV10's least direct gap, at the zone-boundary point k = (0.5, 0, 0.5), is forbidden or nearly so: its Kane energy 2|p|²/m is under 0.01 eV. The first transition at that point whose mean Kane energy is 1 eV or more lies 2.24 eV higher.", "Some polarisation reaches 1 per μm at 3.89 eV, but from 4.27 to 4.94 eV none does, and only at 5.34 eV do they all. The first polarisation lies at 25° from c and the last at 46° from b, 62° apart. In between, the strongest absorption falls back to 0.00 per μm, at 4.70 eV.", "Up to 11 eV, the mean ε₂, smoothed by 0.1 eV, has 6 peaks, of which the lowest in energy and the most prominent are 0.29 at 4.1 eV, 2.3 at 6.1 eV, 3.6 at 7.6 eV and 1.6 at 10.8 eV.", "A weaker band lies below the main absorption, and the onset at 1 per μm may be either's.", "The remaining notes are on the crystal's structure and ground state.", "Its volume ends 9% smaller than in the measured structure from which it began. The calculation leaves out thermal and zero-point expansion.", "The magnetic order is undecided, since the lowest states are too close to rank with confidence."]}, "run_times": {"this_property": ["HSE06 single point with band energies (59 atoms, 18 k-points, bands at 8 k-points, spin-polarised): 1.9 min on 32 vCPUs (Intel Xeon).", "r²SCAN+rVV10 single point with independent-particle optics (59 atoms, 90 k-points, 45-point k-mesh for the optics, 243 bands, k·p interpolation between the k-points, spin-polarised): 4.8 min on 16 vCPUs (Intel Xeon).", "r²SCAN+rVV10 single point with independent-particle optics (59 atoms, 90 k-points, 1 k-point for the optics, 80 empty bands, spin-polarised): 3.9 min on 16 vCPUs (Intel Xeon).", "Together these used 3.3 vCPU-hours."]}}